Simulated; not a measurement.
{"reaction": "Ge(NEtMe)4 + H2O → Ge(NEtMe)3(OH) + HNEtMe", "what": "Exchange of NEtMe in tetrakis(ethylmethylamino)germane with H2O, in the gas", "ligands": {"NEtMe": "ethylmethylamido", "OH": "hydroxo"}, "about": "Each species is calculated as one uncharged molecule in vacuum, in its lowest form found, whatever its form in a real solid, liquid or vapour. Molecules are chosen to fill series, and some have never been made.", "series": ["Exchange of NEtMe in M(NEtMe)4 with H2O, in the gas", "Exchange of X in GeX4 with H2O, in the gas", "Exchange of NEtMe in Ge(NEtMe)4 with a co-reactant, in the gas"], "method": {"program": "The DFT code, in Gaussian basis sets, with all electrons and scalar relativity (X2C).", "structures": "Shapes, conformers and spins were searched with the learned potential OrbMol-v2. The lowest few of each spin were then relaxed in PBE0-D3(BJ), which also gave the harmonic vibrations. That used x2c-TZVPPall on C and H, and the energies' basis on other atoms.", "energies": "Single points on those structures, each with a search for lower electronic states, in x2c-TZVPPall (quadruple zeta from K on) with added diffuse functions, and with no counterpoise correction. Open shells are unrestricted, and so is a singlet where that lowers it. Each species has the spin that is lowest in ωB97M-V, which is the main method. ωB97M(2) is a double hybrid.", "thermal_terms": "An ideal gas at 1 bar, of rigid rotors with PBE0-D3(BJ)'s unscaled harmonic vibrations. The entropy of modes under about 100 cm⁻¹ is damped by Grimme's formula. Only one conformer counts, so entropies and free energies of floppy molecules are rough. All the methods share these terms, and the spin–orbit shift.", "charges_and_bond_orders": "Intrinsic charges and spin populations come from the DFT code's own form of intrinsic atomic orbitals, and bond orders are Wiberg–Mayer indices in similar orbitals.", "spin_orbit_coupling": "Only degenerate radicals' first-order lowering is counted, from their PBE0 orbitals, or for a free atom from the DFT code's built-in PBE atom."}, "check_against_measurements": "This reaction counts as unchecked, as the check had too few cases like it. On 30 measured exchange enthalpies (nearly all the mean, per ligand, of replacing all of a centre's halides, methyls or hydrides with HF or water), ωB97M-V is off by a mean of 5 kJ/mol (11%), and passes the marks that were set beforehand.", "check_of_the_search": "Of 139 random reactions that were searched again, with 2.5 times the effort and other random starts, 0 of 263 species and 2 of 32 saddles came out over 4 kJ/mol lower. The largest fall in a barrier was 41 kJ/mol (13%). The reaction enthalpies moved by a mean of 0.1 kJ/mol (0.04%). That leaves out 1 whose repeat hadn't ended.", "products_less_reactants": {"enthalpy_at_298_K_kJ_per_mol": {"ωB97M-V": -16.2, "PBE0-D3(BJ)": -17.3, "r²SCAN-D4": -24.1, "ωB97M(2)": -18.5}, "agreement": "The 4 values agree on its sign. They span 8 kJ/mol, or 49% of ωB97M-V's.", "its_parts_kJ_per_mol": {"ωB97M-V electronic energy": -18.9, "spin–orbit shift": 0.0, "PBE0-D3(BJ) zero-point energy": 6.2, "heating to 298 K": -3.5}, "PBE0-D3(BJ)_entropy_at_298_K_J_per_mol_K": 61, "ωB97M-V_Gibbs_energy_at_1_bar_kJ_per_mol": {"298 K": -34, "500 K": -47, "700 K": -60}, "D3(BJ)_dispersion's_part_of_PBE0's_value_kJ_per_mol": 24.5}, "barrier": {"path": "One step, in the reactant's spin, in which one molecule of the co-reactant binds to the centre, and passes a hydrogen to the leaving ligand's donor atom. No other mechanism was searched, and one may be faster. Any complex of the two reactants isn't calculated here. Where a Lewis acid meets a base such as NH3 or H2O, the barrier from their complex can be higher by 100 kJ/mol or more.", "search": "It's the lowest found in 48 tries with the learned potential OrbMol-v2, refined in PBE0-D3(BJ). Only the potential's own saddle, which lies close by, was followed downhill to both sides.", "check_against_measurements": "This kind of step is unchecked, as the check had no such case. A check on 9 measured activation energies (of β-hydride elimination from alkyls of B, Al and Ga, and of the decay of SiH4, Si2H6 and GeH4) missed its marks, as only 5 gave a saddle in PBE0. With ωB97M-V added for such saddles, 9 of the same cases give one, and ωB97M-V is off by a mean of 10 kJ/mol (6.3%), and most on Si2H6, whose saddle lies under its products. Its changes between like molecules are 83% off, and too few are clear for a verdict.", "from_the_separate_reactants_to_the_saddle_without_tunnelling": {"enthalpy_at_298_K_kJ_per_mol": {"ωB97M-V": 73.0, "PBE0-D3(BJ)": 68.6, "r²SCAN-D4": 57.9, "ωB97M(2)": 71.3}, "agreement": "The 4 values agree on its sign. They span 15 kJ/mol, or 21% of ωB97M-V's.", "its_parts_kJ_per_mol": {"ωB97M-V electronic energy": 74.4, "spin–orbit shift": 0.0, "PBE0-D3(BJ) zero-point energy": 4.5, "heating to 298 K": -5.9}, "PBE0-D3(BJ)_entropy_at_298_K_J_per_mol_K": -152, "ωB97M-V_Gibbs_energy_at_1_bar_kJ_per_mol": {"298 K": 118, "500 K": 149, "700 K": 180}, "D3(BJ)_dispersion's_part_of_PBE0's_value_kJ_per_mol": -9.5}, "saddle_in_PBE0-D3(BJ)": {"imaginary_wavenumber_cm⁻¹": 359, "breaking": [{"bond": "O–H", "length_Å": 1.357, "order": 0.29}, {"bond": "Ge–N", "length_Å": 2.009, "order": 0.56}], "forming": [{"bond": "N–H", "length_Å": 1.138, "order": 0.56}, {"bond": "Ge–O", "length_Å": 2.337, "order": 0.24}], "moving_hydrogen's_intrinsic_charge_e": 0.33, "centre's_intrinsic_charge_e": 1.3, "atoms_Å": "Ge 0.000 0.000 0.000; C -2.356 -2.322 1.302; C -1.911 -2.039 -0.126; N -1.653 -0.640 -0.413; C -2.855 0.148 -0.565; H -2.577 -3.384 1.436; H -3.254 -1.759 1.563; H -1.568 -2.048 2.006; H -1.015 -2.622 -0.339; H -2.681 -2.388 -0.827; H -2.597 1.186 -0.754; H -3.495 0.122 0.328; H -3.449 -0.242 -1.401; C -0.797 0.607 3.901; C -0.663 1.155 2.490; N 0.366 0.488 1.727; C 1.711 0.859 2.087; H 0.127 0.722 4.472; H -1.047 -0.455 3.876; H -1.586 1.134 4.442; H -0.473 2.241 2.545; H -1.614 1.040 1.967; H 1.928 0.602 3.130; H 2.428 0.319 1.469; H 1.899 1.939 1.972; C 2.890 -2.669 1.193; C 1.421 -2.301 1.044; N 1.146 -1.463 -0.102; C 1.323 -2.157 -1.350; H 3.254 -3.245 0.340; H 3.041 -3.277 2.088; H 3.508 -1.773 1.281; H 1.084 -1.779 1.940; H 0.833 -3.234 0.984; H 0.845 -3.150 -1.338; H 2.380 -2.319 -1.599; H 0.876 -1.607 -2.176; C -0.003 1.987 -3.683; C 0.207 0.710 -2.894; N 0.789 0.977 -1.568; C 2.236 1.119 -1.574; H -0.678 2.655 -3.145; H 0.936 2.515 -3.859; H -0.443 1.761 -4.656; H 0.862 0.025 -3.439; H -0.746 0.200 -2.745; H 2.569 1.533 -0.623; H 2.726 0.154 -1.716; H 2.548 1.799 -2.369; O -0.803 2.174 -0.299; H 0.231 1.861 -1.119; H -0.669 2.761 0.444"}}, "rates": {"method": "Transition-state theory for this one path, with no tunnelling or recrossing, for a free precursor molecule in 100 Pa of the co-reactant. It's capped where the step or its reverse would outrun the collisions of hard spheres 5 Å across. Where the two bind by over about 90 kJ/mol, most of the precursor can be held as their complex, and reacts more slowly than this. It's the forward rate alone, in the high-pressure limit, so a small molecule at a reactor's pressure can be far slower, and a surface far faster. The rates aren't checked against measurements, and an error of 10 kJ/mol changes one 8-fold at 300 °C. The methods share their entropies, whose error can be tenfold too, and isn't in the spread.", "200 °C": {"log10_of_the_rate_per_s": {"ωB97M-V": -6.0, "PBE0-D3(BJ)": -5.6, "r²SCAN-D4": -4.4, "ωB97M(2)": -5.9}, "spread_across_methods_in_powers_of_ten": 1.7, "in_ωB97M-V": {"set_by": "the saddle", "ΔH_kJ_per_mol": 73, "log10_of_the_prefactor_of_exp(−ΔH/RT)_per_s": 2.0}}, "300 °C": {"log10_of_the_rate_per_s": {"ωB97M-V": -4.6, "PBE0-D3(BJ)": -4.2, "r²SCAN-D4": -3.2, "ωB97M(2)": -4.4}, "spread_across_methods_in_powers_of_ten": 1.4, "in_ωB97M-V": {"set_by": "the saddle", "ΔH_kJ_per_mol": 73, "log10_of_the_prefactor_of_exp(−ΔH/RT)_per_s": 2.1}}, "400 °C": {"log10_of_the_rate_per_s": {"ωB97M-V": -3.5, "PBE0-D3(BJ)": -3.2, "r²SCAN-D4": -2.4, "ωB97M(2)": -3.4}, "spread_across_methods_in_powers_of_ten": 1.2, "in_ωB97M-V": {"set_by": "the saddle", "ΔH_kJ_per_mol": 74, "log10_of_the_prefactor_of_exp(−ΔH/RT)_per_s": 2.2}}}, "species": [{"species": "Ge(NEtMe)4", "name": "tetrakis(ethylmethylamino)germane", "formula": "C12H32GeN4", "spin": "singlet", "starts_relaxed": {"by the learned potential": 84, "by DFT, until clearly higher": 2}, "in_PBE0-D3(BJ)": {"bonds_to_the_centre": [{"ligand": "NEtMe", "count": 4, "distances_Å": {"Ge–N": 1.824}, "bond_order": 0.83, "relaxed_force_constant_N_per_m": 338, "ligand's_intrinsic_charge_e": -0.32}], "angles_degrees": {"N–Ge–N": [104, 112]}, "centre's_charge_e": {"intrinsic": 1.29, "Bader": 2.22}, "dipole_moment_D": 0.0, "highest_filled_level_eV": -5.84, "orbital_gap_eV": 5.61, "zero_point_energy_kJ_per_mol": 1164.8, "entropy_at_298_K_J_per_mol_K": 669, "strongest_harmonic_infrared_bands_[cm⁻¹,km/mol]": [[1029, 331], [1243, 206], [2974, 366], [2998, 314], [3117, 203]], "atoms_Å": "Ge 0.000 0.000 0.000; C -3.091 1.873 -0.054; C -2.563 0.760 -0.950; N -1.785 -0.254 -0.277; C -2.540 -1.177 0.531; H -3.682 2.588 -0.632; H -2.264 2.413 0.413; H -3.730 1.481 0.739; H -3.405 0.270 -1.457; H -1.947 1.197 -1.740; H -1.871 -1.919 0.971; H -3.276 -1.712 -0.083; H -3.090 -0.700 1.356; C -0.186 -0.204 3.604; C -0.532 0.916 2.632; N 0.331 1.017 1.478; C 1.642 1.557 1.731; H 0.828 -0.098 3.994; H -0.258 -1.175 3.110; H -0.870 -0.203 4.456; H -0.513 1.878 3.162; H -1.559 0.784 2.284; H 2.240 0.961 2.435; H 2.204 1.620 0.798; H 1.566 2.570 2.146; C 3.173 -1.731 0.065; C 1.901 -1.913 0.882; N 0.670 -1.689 0.160; C 0.298 -2.729 -0.765; H 3.200 -2.406 -0.792; H 4.058 -1.934 0.674; H 3.245 -0.707 -0.309; H 1.926 -1.236 1.739; H 1.877 -2.929 1.299; H 0.176 -3.685 -0.239; H 1.030 -2.891 -1.569; H -0.655 -2.484 -1.235; C 0.104 0.059 -3.612; C 1.194 0.236 -2.562; N 0.785 0.927 -1.361; C 0.601 2.349 -1.498; H -0.721 -0.533 -3.211; H -0.298 1.020 -3.939; H 0.495 -0.453 -4.494; H 2.040 0.781 -3.002; H 1.581 -0.746 -2.279; H 0.324 2.782 -0.536; H 1.534 2.826 -1.825; H -0.178 2.629 -2.222"}}, {"species": "H2O", "name": "water", "formula": "H2O", "smiles": "O", "spin": "singlet"}, {"species": "Ge(NEtMe)3(OH)", "name": "tris(ethylmethylamino)(hydroxy)germane", "formula": "C9H25GeN3O", "spin": "singlet", "starts_relaxed": {"by the learned potential": 64, "by DFT, until clearly higher": 2}, "in_PBE0-D3(BJ)": {"bonds_to_the_centre": [{"ligand": "NEtMe", "count": 2, "distances_Å": {"Ge–N": 1.811}, "bond_order": 0.85, "relaxed_force_constant_N_per_m": 358, "ligand's_intrinsic_charge_e": -0.31}, {"ligand": "NEtMe", "count": 1, "distances_Å": {"Ge–N": 1.824}, "bond_order": 0.83, "relaxed_force_constant_N_per_m": 327, "ligand's_intrinsic_charge_e": -0.32}, {"ligand": "OH", "count": 1, "distances_Å": {"Ge–O": 1.783}, "bond_order": 0.75, "relaxed_force_constant_N_per_m": 359, "ligand's_intrinsic_charge_e": -0.44}], "angles_degrees": {"N–Ge–N": [106, 113, 114], "N–Ge–O": [102, 108, 113]}, "centre's_charge_e": {"intrinsic": 1.39, "Bader": 2.28}, "dipole_moment_D": 1.37, "highest_filled_level_eV": -6.04, "orbital_gap_eV": 5.78, "zero_point_energy_kJ_per_mol": 909.9, "entropy_at_298_K_J_per_mol_K": 610, "strongest_harmonic_infrared_bands_[cm⁻¹,km/mol]": [[1029, 230], [2977, 262], [3001, 211], [3026, 124], [3118, 130]], "atoms_Å": "Ge 0.000 0.000 0.000; C -3.159 1.699 -0.394; C -2.646 0.360 -0.906; N -1.776 -0.354 0.005; C -2.416 -0.914 1.170; H -3.827 2.159 -1.125; H -2.327 2.383 -0.215; H -3.717 1.588 0.539; H -3.497 -0.292 -1.146; H -2.102 0.518 -1.840; H -1.684 -1.452 1.774; H -3.195 -1.626 0.871; H -2.890 -0.164 1.818; C 0.422 1.442 3.298; C -0.209 1.962 2.014; N 0.452 1.563 0.792; C 1.709 2.212 0.512; H 1.464 1.757 3.389; H 0.393 0.351 3.327; H -0.114 1.820 4.172; H -0.242 3.059 2.042; H -1.250 1.630 1.966; H 2.502 1.979 1.238; H 2.062 1.922 -0.477; H 1.577 3.301 0.510; C 3.265 -1.410 0.304; C 2.131 -1.309 1.316; N 0.798 -1.448 0.769; C 0.466 -2.771 0.299; H 3.267 -2.375 -0.206; H 4.233 -1.297 0.798; H 3.177 -0.627 -0.453; H 2.191 -0.346 1.827; H 2.265 -2.076 2.091; H 0.566 -3.498 1.115; H 1.097 -3.124 -0.529; H -0.570 -2.795 -0.042; O 0.503 0.270 -1.689; H 0.655 -0.559 -2.145"}}, {"species": "HNEtMe", "name": "ethylmethylamine", "formula": "C3H9N", "smiles": "CCNC", "spin": "singlet"}], "run_times": ["search over shapes, conformers and spins, with the learned potential OrbMol-v2, 4 runs (3 to 49 atoms): 13 to 1,790 s each on 4 vCPUs (AMD EPYC).", "PBE0-D3(BJ) relaxations and vibrations, in the DFT code (49 atoms): 670 s on 32 vCPUs (AMD EPYC).", "single points in four functionals, with PBE0's charges and bond orders, in the DFT code, 2 runs (49 to 52 atoms): 243 to 304 s each on 32 vCPUs (AMD EPYC).", "PBE0-D3(BJ) relaxations and vibrations, in the DFT code, 2 runs (3 to 13 atoms): 7 to 25 s each on 4 vCPUs (AMD EPYC).", "single points in four functionals, with PBE0's charges and bond orders, in the DFT code, 2 runs (3 to 13 atoms): 13 to 39 s each on 4 vCPUs (AMD EPYC).", "PBE0-D3(BJ) relaxations and vibrations, in the DFT code (39 atoms): 574 s on 16 vCPUs (AMD EPYC).", "single points in four functionals, with PBE0's charges and bond orders, in the DFT code (39 atoms): 298 s on 16 vCPUs (AMD EPYC).", "search for the saddle point, with the learned potential OrbMol-v2 (52 atoms): 3,409 s on 4 vCPUs (AMD EPYC).", "PBE0-D3(BJ) saddle search and vibrations, in the DFT code (52 atoms): 567 s on 32 vCPUs (Intel Xeon)."]}